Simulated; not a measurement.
{"formula": "CaSnVF6", "space_group": "P-31c", "property": "magnetocrystalline anisotropy and orbital moments", "method": {"name": "r²SCAN with spin–orbit coupling, in the projected form, by second variation", "program": "dft", "known_error": "On insulators with first-row d³ or high-spin d⁵ ions in our tests, it missed the measured anisotropy by up to 0.35 meV per magnetic atom. On eight of those in the DFT code, second variation missed by up to 0.13 meV, which was half of that crystal's measured value, and gave the wrong sign for one with a tiny anisotropy. r²SCAN has no unique form for spins that can tilt. On 60 random magnets with small cells, in the DFT code but with older PAW data and coarser k-meshes, the spin–orbit part in its multicollinear form, which we trust less, differed from the projected form's by a median of 21%, and had the other sign for 6. In the projected form, second variation came within 10% of self-consistent runs for 56 of the 58 of those that had both."}, "notes": ["These values belong to the calculated collinear order, which may well not be the real one, and another order would have others.", "The anisotropy is for 0 K, and includes the dipolar energy. We haven't tested the orbital moments against measurements.", "The remaining notes are on the crystal's structure and ground state.", "In our tests on five chlorides and bromides, the gap in r²SCAN with a U was up to 1.5 eV too narrow. We have tested no fluoride, whose gap may be several eV too narrow.", "r²SCAN+U can choose the wrong magnetic order, or give one to a crystal that really has none."], "caution": "Some of these results are doubtful; see the notes after them.", "values": {"anisotropy_constant_MJ_per_m3": 0.008, "anisotropy_energy_meV_per_magnetic_atom": 0.007, "easy_axis": "c", "direction_is_clear_of_the_known_error": false, "spin_magnetisation_T": 0.25, "orbital_moments_μB": {"spins along c": {"V": -0.028}, "spins along [1 −1 0]": {"V": -0.027}}}, "structure": {"cell": {"a": 5.732, "c": 9.823}, "sites": [["Ca", "2c", "1/3", "2/3", 0.25], ["Sn", "2b", 0, 0, 0], ["V", "2d", "2/3", "1/3", 0.25], ["F", "12i", 0.0217, 0.3615, 0.6361]], "relaxed_in": "r²SCAN+U (U = 1 eV on V)", "starting_structure": "a calculated one from the Alexandria database"}, "ground_state": {"method": "r²SCAN+U", "program": "dft", "energy_above_hull_meV_per_atom": 126, "magnetic_order": "ferromagnetic", "kind_of_order_is_decided_in_this_method": false}, "notes_on_the_results": {"notes": ["Spin–orbit coupling is added to the collinear state by second variation. In r²SCAN the spin moments within atomic spheres are V 2.27 μB. This calculation leaves out the U, so its moments and gap differ from the ground state's. Without spin–orbit coupling, and on a rough k-mesh, the gap is about 1.5 eV.", "The easy axis comes out as c. Spins at right angles to it, along [1 −1 0], cost 0.0070 meV per magnetic atom more, so K = 0.0080 MJ/m³. K is less than semilocal functionals usually miss by in an insulator, so which direction is easier isn't settled.", "In meV per magnetic atom, the energy along [1 −1 0] less that along c is made of +0.0088 from spin–orbit coupling in second variation and −0.0018 from the dipolar fields between the atoms (without a sample's shape). Half the change in each element's spin–orbit energy is Ca −0.0001, Sn −0.0071, V +0.0148, F +0.0006. That splits what two elements cause together equally between them, and would add up to the first part if second order were exact.", "Orbital moments are means over a site's atoms, projected on orthogonalised (Löwdin) atomic orbitals, in second variation, and positive where parallel to the atom's spin.", "The anisotropy field 2|K|/M would be 0.081 T and the hardness 0.40, but no field, magnetic hardness or energy product is given as a value, since K's sign isn't settled.", "The dipolar part is summed over the spin density of the run without spin–orbit coupling. It leaves out each atom's field on itself, taking an atom to be all the points that lie nearest to it. With touching spheres as the atoms, it would be +0.0022 meV per magnetic atom, in place of −0.0018.", "In its projected form, r²SCAN sees the spin density only along the direction that is being tested, so a tilt of the spins away from that direction has no exchange field.", "The finest k-mesh has 384 points, with a smearing of 0.05 eV. The directions are compared by their free energies at that smearing. The PAW data and the cutoff, of 627 eV, are the defaults of the DFT code.", "The remaining notes are on the crystal's structure and ground state.", "The magnetic order is undecided, since the lowest states are too close to rank with confidence.", "The gap depends on the order: in r²SCAN+U and on the same k-points, another state, with opposed spins and no net moment, has a gap that is 0.08 eV wider."]}, "run_times": {"this_property": ["r²SCAN single point (18 atoms, 48 k-points, spin-polarised): 22 s on 4 vCPUs (Intel Xeon).", "NumPy and SciPy, dipolar sum over the spin density: 18 s on 4 vCPUs (Intel Xeon).", "r²SCAN single point with force-theorem magnetic anisotropy, continued from the converged state (18 atoms, 48 k-points, 384-point k-mesh for the non-self-consistent bands, spin-polarised): 2.1 min on 4 vCPUs (Intel Xeon).", "Together these used 11 vCPU-minutes."]}}